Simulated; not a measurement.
{"formula": "WSeS", "space_group": "P-6m2", "property": "point defect", "of": {"defect": "interstitial Se"}, "method": {"name": "r²SCAN+rVV10 supercell at one k-point, searched from several starting structures in PBEsol, corrected for its size, and set against HSE06's band edges", "program": "VASP 6.6.1, with our DFT code for the band edges and the permittivity, and pydefect 0.10.1 for the correction", "known_error": "This sort of defect wasn't checked systematically, but donors' levels deeper than 0.1 eV were 0.4 eV from measured ones on average, and anion vacancies' 0.6 eV; formation energies were 0.5 eV off for Schottky and Frenkel pairs, nearly all in halides, and a like calculation of neutral oxygen vacancies was 0.8 eV off."}, "notes": ["Charges from +2 to −2 were calculated, in a supercell of 54 atoms whose images lie 9.7 Å apart. There, at one mean-value k-point, away from Γ, VASP relaxed 22 defect structures with PBEsol, and then, with r²SCAN+rVV10, the best at each charge that the defect held. A relaxation stops, often at its first step in the second functional, once it is predicted to gain under 4 meV more in the first or 8 meV in the second, and that gain is counted. One that runs out of steps may have up to 50 meV left. The size correction (after Kumagai and Oba) uses a static permittivity of 6.0 to 14.1 by axis.", "The remaining notes are on the crystal's structure and ground state.", "With spin–orbit coupling a gap in r²SCAN+rVV10 is usually too narrow, so it needn't be nearer the real one than the gap without."], "caution": "Some of these results are doubtful; see the notes after them.", "values": {"host_band_gap_eV": 1.18, "stable_charges": [1, 0], "transition_levels": [{"charges": "+1/0", "above_valence_band_eV": 0.13, "below_conduction_band_eV": 1.04}], "formation_energy_with_fermi_level_at_valence_band_top_eV": {"+1": 3.84, "0": 3.97, "-1": 5.57, "-2": 6.76}, "formation_energy_with_fermi_level_in_mid_gap_eV": 3.97, "growth_for_these_energies": {"favours_the_defect": "most", "chemical_potentials_from_elements_at_0_K_eV": {"Se": 0.0}, "in_equilibrium_with": ["the phases into which the crystal would decompose, in its place", "elemental Se"]}, "opposite_growth": {"chemical_potentials_from_elements_at_0_K_eV": {"Se": -0.92}, "in_equilibrium_with": ["the phases into which the crystal would decompose, in its place", "elemental W", "solid WSe₂ from the Materials Project"], "adds_to_formation_energy_eV": 0.92}, "unpaired_electrons": {"+1": 1, "0": 0}}, "structure": {"cell": {"a": 3.232, "c": 12.826}, "sites": [["W", "1a", 0, 0, 0], ["W", "1d", "1/3", "2/3", 0.5], ["Se", "2g", 0, 0, 0.3682], ["S", "2h", "1/3", "2/3", 0.1203]], "relaxed_in": "r²SCAN+rVV10", "starting_structure": "a calculated one from the Alexandria database"}, "ground_state": {"method": "r²SCAN+rVV10", "program": "our DFT code", "energy_above_hull_meV_per_atom": 13, "magnetic_order": "none"}, "notes_on_the_results": {"notes": ["Aligned by the mean electrostatic potential, HSE06's valence-band top lies 0.21 eV below r²SCAN+rVV10's, and its conduction-band bottom 0.10 eV above r²SCAN+rVV10's, whose gap is 0.87 eV with the supercell's settings. These values leave out spin–orbit coupling, which narrows the ground state's gap by 0.11 eV. Unless it is said below, a deep level stays put while those edges move, so its depth changes by that edge's shift.", "No negative state was found to be stable in the gap (though the crossing (0/−1) lies only 0.42 eV inside the conduction band).", "At a charge of 0, it has 1 S at 2.18 Å and 1 Se at 2.34 Å. At a charge of +1, with one unpaired electron and 32% of the atoms' spin on one Se, it has 1 S at 2.09 Å and 2 Se at 2.60 to 2.66 Å.", "At a charge of −2 it or the atoms near it can rearrange, but the best such structure that was found misses being stable by 0.43 eV where it comes nearest: it has 3 S at 2.60 Å and 3 Se at 2.68 Å.", "These energies put the crystal 13 meV per atom above its competing phases of other formulas, which is within the functional's error, so it is taken as level with them, which narrows the chemical potentials' range or fixes them.", "At a charge of 0 at least one starting structure didn't settle, or rearranged the whole cell, and is left out.", "These numbers aren't settled, and are only for information. With the Fermi level at the valence-band top, the formation energy came out at 3.90 eV at a charge of +2.", "The level (+1/0) lies inside r²SCAN's own valence band, and would leave the gap if it moved with that edge to HSE06's. Each charge's spin was chosen at a k-point that splits degenerate levels, and in PBEsol unless another came close there, so a higher one may be the true one. Only its likeliest places were calculated, so a lower one may have been missed. Only the nearest neighbours are listed, so longer bonds may be left out.", "The remaining notes are on the crystal's structure and ground state.", "The crystal's relaxation began in space group P3m1 with 6 atoms in the primitive cell, and ended within 0.03 Å of the higher symmetry of space group P-6m2.", "At its size, the gap in r²SCAN+rVV10 is typically 20 to 40% too narrow, by our tests, and can be under half the real one."]}, "run_times": {"this_property": ["Our DFT code, r²SCAN single point, 2 runs (6 atoms): 5 s (98 k-points) and 6 s (432 k-points) on 4 vCPUs (AMD EPYC).", "Our DFT code, r²SCAN single point with band energies, 3 runs (6 atoms): from 6 s (243 k-points, bands at 4 k-points) to 14 s (300 k-points, bands at 124 k-points) on 4 vCPUs (AMD EPYC), summing to 28 s.", "Our DFT code, HSE06 single point with band energies (6 atoms, 243 k-points, bands at 1 k-point): 45 s on 16 vCPUs (AMD EPYC).", "Our DFT code, HSE06 single point (6 atoms, 243 k-points): 25 s on 16 vCPUs (AMD EPYC).", "Our DFT code, r²SCAN DFPT Γ-point phonons, permittivity and Born charges with their ground state (6 atoms, 300 k-points, further k-points of its own for the field's response): 20 s on 16 vCPUs (AMD EPYC).", "pydefect, finite-size charge corrections, 18 runs: 2 to 4 s each on 4 vCPUs (Intel Xeon), summing to 49 s.", "Its runs, timed or not, include those on the perfect crystal, and any on an element, but not those behind its hull of competing phases."]}}